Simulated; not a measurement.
{"formula": "Sr2CuF6", "space_group": "I4/mmm", "property": "relaxed structure and formation energy", "method": {"name": "r²SCAN", "program": "dft", "known_error": "On oxides and halides in our tests, it missed measured formation enthalpies by 0.07 eV per atom and volumes by 1% on average. Its competing phases and elements may have used any of our builds. Put on one zero, their energies agreed within 0.13 meV per atom in nine of ten, but about one magnetic run in fifty ended in another state."}, "notes": ["A learned potential took the relaxation's first steps, and DFT finished it. No distortion of lower symmetry was looked for, except any that an order of spins or orbitals brings, so the crystal may be unstable against one.", "The hull is built from a list of measured and predicted phases of these elements, in the same method. Most of those were relaxed by a learned potential and then loosely by DFT, which in a few left the potential's cell as it was.", "In our tests the cohesive energies of 22 transition metals missed by 0.4 eV per atom on average, and a compound carries its elements' errors in proportion.", "A label such as F1 counts that element's sites, in the structure's order.", "The formation energy is relative to fcc Sr (ferromagnetic in r²SCAN, unlike the real metal; the moments lower that metal by about 8 meV per Sr atom), fcc Cu and F₂ molecules.", "Its gap is called direct or indirect in the zone of the magnetic cell, which is twice as large as the crystal's primitive cell and folds its bands.", "r²SCAN can choose the wrong magnetic order, or give one to a crystal that really has none."], "caution": "Some of these results are doubtful; see the notes after them.", "structure": {"cell": {"a": 4.068, "c": 14.554}, "sites": [["Sr", "4e", 0, 0, 0.3452], ["Cu", "2a", 0, 0, 0], ["F", "4c", 0, 0.5, 0], ["F", "4d", 0, 0.5, 0.25], ["F", "4e", 0, 0, 0.1271]], "relaxed_in": "r²SCAN", "before_relaxation": {"source": "a calculated one from the Open Quantum Materials Database", "space_group": "I4/mmm", "cell": {"a": 3.947, "c": 14.76}, "sites": [["Sr", "4e", 0, 0, 0.3461], ["Cu", "2a", 0, 0, 0], ["F", "4c", 0, 0.5, 0], ["F", "4d", 0, 0.5, 0.25], ["F", "4e", 0, 0, 0.1292]]}}, "values": {"formation_energy_eV_per_atom": -3.371, "energy_above_hull_meV_per_atom": 79, "cohesive_energy_eV_per_atom": 4.79, "band_gap_eV": 0.55, "gap_is_direct": false, "least_direct_gap_eV": 1.07, "density_g_per_cm3": 4.86, "volume_Å3_per_atom": 13.38, "magnetic_order": "antiferromagnetic", "kind_of_order_is_decided_in_this_method": false, "net_moment_μB_per_formula_unit": 0.0, "dimensions_of_bonding": 3, "is_polar": false, "nearest_neighbours_Å": {"Cu–F": 1.85, "Sr–F": 2.46}, "neighbours": {"Sr": "12 F (4 at 2.46, 4 at 2.90 and 4 at 3.04 Å) [1 more F at 3.17 Å]", "Cu": "6 F (2 at 1.85 and 4 at 2.03 Å) [CuF₆ octahedron]", "F1": "2 Cu at 2.03 Å (180° apart) and 4 Sr at 3.04 Å", "F2": "4 Sr at 2.46 Å", "F3": "1 Cu at 1.85 Å and 4 Sr at 2.90 Å"}, "shortest_distances_of_other_pairs_Å": {"Sr–Cu": 3.65, "Sr–Sr": 3.99}, "lowest_mixture_of_other_formulas": [{"formula": "SrCuF4", "space_group": "I4/mcm", "share_of_atoms": 0.667, "formation_energy_eV_per_atom": -3.055, "structure_is_from": "the Materials Project"}, {"formula": "SrF2", "space_group": "Fm-3m", "share_of_atoms": 0.333, "formation_energy_eV_per_atom": -4.24, "structure_is_from": "the Materials Project"}], "energy_above_that_mixture_meV_per_atom": 79}, "measured": ["Measured on Sr2CuF6 (P-4b2): density 4.36 g/cm³ (X-ray density, X-ray powder diffraction).", "Measured on Sr2CuF6 (P-4b2): density 4.29 g/cm³ (powder, direct density measurement).", "Measured on Sr2CuF6 (Cmce): volume 14.88 Å³/atom (diffraction)."], "notes_on_the_results": {"notes": ["The lowest orders lie so close that the rougher and the final runs rank them differently, so the kind of order isn't decided.", "Through its 12 F, Sr shares faces with 5 Sr and 4 Cu, edges with 4 Sr, and corners with 8 Sr. Through its 6 F, Cu shares faces with 8 Sr, and corners with 4 Cu (Cu–F–Cu 180°).", "Another structure of this formula, a measured one (COD 1534087) in space group Cmce, lies 77 meV per atom below the crystal. That structure has a formation energy of −3.448 eV per atom and 14.9 Å³ per atom, and is listed with 18 atoms in its primitive cell. On its own mesh of k-points, that structure's gap is 2.6 eV in r²SCAN (a full calculation may find another magnetic order, and a gap that differs by about 1 eV).", "Without a U, the gap in r²SCAN of a compound with moments on an open d shell can be several times too narrow."]}, "run_times": {"relaxation_and_ground_state": ["The learned potential PET-MAD, first guess at the structure, which DFT may not use (9 atoms): 12 s on 4 vCPUs (Intel Xeon).", "r²SCAN single point, 8 runs: from 8 s (9 atoms, 147 k-points, light settings) to 38 s (9 atoms, 800 k-points, spin-polarised) on 4 vCPUs (Intel Xeon), summing to 2.3 min.", "r²SCAN single point, 4 runs (18 atoms, spin-polarised): from 5 s (100 k-points, light settings) to 36 s (400 k-points) on 16 vCPUs, summing to 57 s.", "r²SCAN relaxation, 3 runs (spin-polarised, 7 steps): from 8 s (18 atoms, 96 k-points) to 22 s (18 atoms, 72 k-points) on 16 vCPUs, summing to 40 s.", "r²SCAN single point with band energies, 3 runs (18 atoms, 400 k-points, spin-polarised): from 16 s (bands at 15 k-points) to 61 s (bands at 46 k-points) on 16 vCPUs, summing to 1.7 min.", "Together these used 63 vCPU-minutes."]}}